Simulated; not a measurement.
{"formula": "Co2PtSi2", "space_group": "P4/mbm", "property": "magnetic ground state among collinear orders", "method": {"name": "r²SCAN", "program": "dft", "known_error": "On metals of V to Ni other than oxides and halides in our tests, it told rightly whether a magnet has a net moment or is an antiferromagnet in 82 of 96, made strong magnets' net moments 14% too large on average, and gave moments to 13 of 22 that have no magnetic order. Its competing phases and elements may have used any of our builds. Put on one zero, their energies agreed within 0.13 meV per atom in nine of ten, but about one magnetic run in fifty ended in another state."}, "notes": ["The moments are spins alone, and a site's is that within a sphere whose radius is about 0.4 of its atom's shortest bond.", "The values with spin–orbit coupling rest on a further run, with no atom moved and the spins started along c. All the others leave it out.", "r²SCAN puts the magnetic metals Cr, Fe and Co too low in energy beside many of their compounds, so one that has been made can seem unstable, most of all where that element is among its competing phases.", "Plain r²SCAN's moments in the antiferromagnetic metals that we tested were about right where the measured ones are large, but 1 to 2 μB too high where those are about 2 μB or less. Plain r²SCAN also gives moments, small or large, to many metals that have no magnetic order."], "caution": "Some of these results are doubtful; see the notes after them.", "values": {"magnetic_order": "antiferromagnetic", "kind_of_order_is_decided_in_this_method": true, "net_moment_μB_per_formula_unit": 0.0, "site_moments_μB": {"Co": [0.52, -0.52], "Pt": [0.04, -0.04, 0.0]}, "with_spin_orbit": {"sizes_of_spin_moments_μB": {"Co": 0.51}}, "without_it_on_the_same_k_points": {"sizes_of_spin_moments_μB": {"Co": 0.51}}, "list_of_orders": [{"order": "the ground state's order (spins opposed in all of the Co–Co pairs at 2.66 Å, none at 2.68 Å, half at 3.59 Å and none at 5.08 Å)", "energy_meV_per_magnetic_atom": -13.4}, {"order": "spins opposed in none of the Co–Co pairs at 2.66 Å, none at 2.68 Å, all at 3.59 Å and none at 5.08 Å", "energy_meV_per_magnetic_atom": -12.6}, {"order": "spins opposed in all of the Co–Co pairs at 2.66 Å, none at 2.68 Å, half at 3.59 Å and all at 5.08 Å", "energy_meV_per_magnetic_atom": -6.3}, {"order": "spins opposed in half of the Co–Co pairs at 2.66 Å, none at 2.68 Å, half at 3.59 Å and half at 5.08 Å", "energy_meV_per_magnetic_atom": -6.0}, {"order": "parallel spins (0.4 μB on Co)", "energy_meV_per_magnetic_atom": 0}]}, "structure": {"cell": {"a": 6.594, "c": 2.682}, "sites": [["Co", "4g", 0.1425, 0.6425, 0], ["Pt", "2b", 0, 0, 0.5], ["Si", "4h", 0.3518, 0.8518, 0.5]], "relaxed_in": "r²SCAN", "starting_structure": "a calculated one from the Alexandria database"}, "ground_state": {"method": "r²SCAN", "program": "dft", "energy_above_hull_meV_per_atom": 124}, "notes_on_the_results": {"notes": ["By their coarse meshes of k-points, the list's energies can be several meV off.", "Spins are opposed in all of the Co–Co pairs at 2.66 Å and in none at 2.68 Å.", "This is the lowest state found from 12 collinear starts. The list's distances and energies, per Co, are from rougher runs with fewer k-points, on the structure relaxed from parallel spins. With the full k-points, and relaxed only where that promised a gain, this state lies 14.1 meV per Co below parallel spins. Relaxing this order promised next to no gain, so its structure is the one to which the parallel start relaxed. The list leaves out further states, from +1.3 up."]}}